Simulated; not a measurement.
{"formula": "Sr3BN3", "space_group": "P4/mmm", "property": "self-trapping of a carrier as a small polaron", "of": {"carrier": "electron"}, "method": {"name": "r²SCAN supercell at one k-point, searched from several distortions in PBEsol, with the carrier's self-interaction avoided by taking its energy from an orbital of the distorted, neutral cell and its forces from a run with a twentieth of it", "program": "VASP 6.6.1, with our DFT code for the permittivities", "known_error": "In 34 cases in oxides and halides, of which only three were free holes, it agreed with measurement on whether a carrier traps itself."}, "notes": ["A starting distortion around a single atom was calculated for Sr, and for no other element.", "Only a few of the crystal's bonds and sites were distorted, so a trap elsewhere isn't ruled out."], "structure": {"cell": {"a": 3.825, "c": 8.395}, "sites": [["Sr", "1a", 0, 0, 0], ["Sr", "2h", 0.5, 0.5, 0.2858], ["B", "1b", 0, 0, 0.5], ["N", "1c", 0.5, 0.5, 0], ["N", "2g", 0, 0, 0.3392]], "relaxed_in": "r²SCAN", "starting_structure": "a calculated one from the Open Quantum Materials Database"}, "values": {"trapping_energy_eV": 0.0}, "ground_state": {"method": "r²SCAN", "program": "our DFT code", "energy_above_hull_meV_per_atom": 0, "magnetic_order": "none"}, "notes_on_the_results": {"notes": ["The supercell has 56 atoms, and its images lie 10.8 Å apart. In that cell, at one mean-value k-point, away from Γ, VASP relaxed three starting distortions with PBEsol, in which none bound the electron, and then the likeliest of them with r²SCAN. In r²SCAN, at that k-point, the undistorted cell's lowest empty orbital is 60% on N and 40% on Sr, counting only what lies within spheres about the atoms, which would miss much of it if it is s-like.", "No self-trapped electron was found. From the likeliest starting structure it spread too far to count as localised in both functionals, even when the forces that it exerts on the atoms were artificially increased. So the trapping energy is given as 0. A large polaron, wider than the cell, isn't ruled out.", "The remaining notes are on the crystal's structure and ground state.", "At its size, the gap in r²SCAN is typically 20 to 40% too narrow, by our tests, and can be under half the real one."]}, "run_times": {"this_property": ["Our DFT code, r²SCAN single point (7 atoms, 72 k-points): 6 s on 4 vCPUs (Intel Xeon).", "Our DFT code, r²SCAN DFPT Γ-point phonons, permittivity and Born charges with their ground state (7 atoms, 192 k-points, 605-point k-mesh for the density and further k-points of its own for the field's response): 23 s on 16 vCPUs (AMD EPYC)."]}}